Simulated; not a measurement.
{"formula": "CaAgP", "space_group": "P-62m", "property": "point defect", "of": {"defect": "Li on Ca's site"}, "method": {"name": "HSE06 supercell at one k-point, with the atoms held where r²SCAN left them after a search in PBEsol, and corrected for its size", "program": "VASP 6.6.1, with our DFT code for the band gap and the permittivities, and pydefect 0.10.1 for the correction", "known_error": "Only two deep acceptors' levels were checked, which were 0.06 and 0.13 eV deeper than measured; those tests had no host whose gap r²SCAN closes."}, "notes": ["Charges from +1 to −1 were calculated, in a supercell of 54 atoms whose images lie 10.9 Å apart. There, at one mean-value k-point, away from Γ, VASP relaxed eight defect structures with PBEsol, and then, with r²SCAN, the best at each charge that the defect held. A relaxation stops, often at its first step in the second functional, once it is predicted to gain under 4 meV more in the first or 8 meV in the second, and that gain is counted. One that runs out of steps may have up to 50 meV left. The size correction (after Kumagai and Oba) uses a static permittivity of 18 to 25 by axis, from our DFT code's perturbation theory with r²SCAN. That functional gives this crystal next to no gap, so the permittivity is a rough one, from a coarse k-mesh that avoids the points of high symmetry.", "A shallow level's depth isn't the hybrid's own, since the model takes its mass and permittivity from the study in r²SCAN."], "caution": "Some of these results are doubtful; see the notes after them.", "structure": {"cell": {"a": 7.031, "c": 4.184}, "sites": [["Ca", "3f", 0.4119, 0, 0], ["Ag", "3g", 0.7482, 0, 0.5], ["P", "1a", 0, 0, 0], ["P", "2d", "1/3", "2/3", 0.5]], "relaxed_in": "r²SCAN", "starting_structure": "a measured one from the Crystallography Open Database"}, "values": {"host_band_gap_eV": 0.15, "stable_charges": [0, -1], "transition_levels": [{"charges": "0/-1", "above_valence_band_eV": 0.02, "below_conduction_band_eV": 0.13, "kind": "shallow acceptor"}]}, "ground_state": {"method": "r²SCAN", "program": "our DFT code", "energy_above_hull_meV_per_atom": 0, "magnetic_order": "none"}, "notes_on_the_results": {"notes": ["VASP then ran HSE06 on two of the defect's structures and on the perfect cell, with the atoms held. Those are the states that were stable in r²SCAN or might become so, and the hybrid hasn't tested any other charge. The valence-band top is the perfect cell's highest level, moved by r²SCAN's step from its k-point to the true top, and the gap of 0.2 eV is HSE06's by our DFT code.", "As the Fermi level rises through the gap, the defect's charge goes from 0 to −1. (0/−1) is shallow: no deeper state of its hole was found, and a hydrogen-like model with a calculated band mass of 0.68 free-electron masses binds it by roughly 0.023 eV. No positive state was found to be stable in the gap.", "Counting from the valence-band top, the study from r²SCAN's energies, in the same gap, has (0/−1) shallow, about 0.023 eV from the valence-band top by a hydrogen-like model.", "At a charge of −1, it has 5 P at 2.75 to 3.05 Å and 6 Ag at 3.13 to 3.18 Å, where Ca had 5 P at 2.90 to 2.98 Å and 6 Ag at 3.16 to 3.28 Å.", "In HSE06 some of the charge is in a band at a charge of 0, so that state is left out.", "These further numbers aren't settled. A state at a charge of 0 isn't counted, since some of the charge is in a band. If it is counted, then by HSE06's own states, at 0 and −1, (0/−1) lies 0.29 eV inside the valence band. The energy of so spread a hole depends on the cell. At its one k-point, the perfect crystal's highest filled level lies 0.55 eV below the valence-band top, and the hole gains up to 0.12 eV by exchange with itself.", "With so narrow a gap in r²SCAN the bands are far from parabolic, so the band mass is rough, and so is a shallow level's depth. Only the nearest neighbours are listed, so longer bonds may be left out.", "In r²SCAN the crystal's bands meet or nearly do, so its step to the valence-band top is rough.", "The remaining notes are on the crystal's structure and ground state.", "The ground state's bands, in r²SCAN, touch or overlap only slightly, and that functional can close a real gap."]}, "run_times": {"this_property": ["Our DFT code, r²SCAN single point (9 atoms, 96 k-points): 9 s on 4 vCPUs (AMD EPYC).", "Our DFT code, HSE06 single point with band energies, 3 runs (9 atoms, 112 k-points): from 54 s (bands at 1 k-point) to 71 s (bands at 3 k-points) on 16 vCPUs (AMD EPYC), summing to 3.1 min.", "Our DFT code, r²SCAN single point with band energies (9 atoms, 112 k-points, bands at 4 k-points): 10 s on 4 vCPUs (AMD EPYC).", "Our DFT code, r²SCAN DFPT permittivity and Born charges with their ground state (9 atoms, 54 k-points): 4.7 min on 4 vCPUs (AMD EPYC).", "Our DFT code, r²SCAN DFPT Γ-point phonons with their ground state (9 atoms, 54 k-points): 16 min on 4 vCPUs (AMD EPYC).", "pydefect, finite-size charge corrections, 8 runs: 2 to 3 s each on 4 vCPUs (AMD EPYC), summing to 19 s.", "Its runs, timed or not, include those on the perfect crystal, and the semilocal search for the defect's structures."]}}